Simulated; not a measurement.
{"material": "amorphous Al₇₅Ba₂₅ oxide", "family": "amorphous high-κ oxides", "design": {"base": "Al", "second": "Ba", "second_percent": 25, "third": null, "third_percent": 0, "fourth": null, "fourth_percent": 0, "nitrogen": 0}, "nominal_atomic_percent": {"Al": 31.58, "Ba": 10.53, "O": 57.89}, "method": "One cell of this glass, which learned potentials quenched from the melt and DFT then relaxed. One cell's values scatter about the glass's. Springs kept the hot anions from pairing. So fast a quench leaves more disorder than a real glass has, and the composition may really crystallise or unmix. VASP then calculated the cells in r²SCAN+rVV10 at one k-point, without spin. A cell counts as relaxed if no force is over 0.15 eV/Å. A learned potential proposes how the ions follow a strain or a field, and directions in which it slides are pinned. That can leave one cell's modulus a fifth too high. The moduli are Voigt's averages, an upper bound. Neighbours are counted within 1.32 times the cation's usual distance to its three nearest anions, and their means are over the cations. The mean bond length averages each kind of bond's median. The formation energy is from the elements' crystals and molecules, whose runs had their own cutoff and k-meshes, with no correction. The electrons' responses are plain r²SCAN's. The spectrum is of independent electrons on a finer mesh, with the empty bands raised by HSE06's shift. Tauc's line is fitted where α is 30,000 to 200,000 per cm, and no gap is given where it ends well below the cells' lowest transitions. The index is at 633 nm, from ε∞ in a finite field, with that spectrum's dispersion.", "check_against_measurements": {"summary": "Against measurements on dense films and bulk glasses of oxides and oxynitrides, this method's mean error, and its root-mean-square error in a change, were: density 1% low and 5% (45 cases); Young's modulus 18% low and 21% (29 cases); index 1% high and 3% (34 cases); dielectric constant κ 3% low and 37% (76 cases); Tauc gap 13% low and 23% (31 cases, and 1 with no value). Over amorphous materials of all sorts, they were 1% high and 2% for 50 bond lengths, and 1% high and 13% for 53 coordination numbers. No formation energy or thermal conductivity was compared.", "properties": {"density": {"bar": "met", "least_change_taken_as_resolved": "12%"}, "Young's modulus": {"bar": "missed, with an error in a change of 21% (23% among films), against a bar of 11% and 64% for predicting no change", "least_change_taken_as_resolved": "26%"}, "refractive index": {"bar": "missed, with an error in a change of 4.1% among films, against a bar of 3.5% and 19% for predicting no change", "least_change_taken_as_resolved": "7%"}, "dielectric constant κ": {"bar": "missed, with an error in a change of 37% (45% among films), against a bar of 15% and 90% for predicting no change", "least_change_taken_as_resolved": "57%"}, "Tauc gap": {"bar": "missed, with an error in a change of 23%, against a bar of 9% and 39% for predicting no change", "least_change_taken_as_resolved": "26%"}, "mean bond length": {"bar": "missed, with an error in a change of 2.7% among films, against a bar of 2% and 22% for predicting no change", "least_change_taken_as_resolved": "4%"}, "mean coordination number": {"bar": "missed, with an error in a change of 13% (15% among films), against a bar of 10% and 69% for predicting no change", "least_change_taken_as_resolved": "17%"}}}, "atoms_in_the_cell": {"Al": 32, "Ba": 11, "O": 59}, "density_g_per_cm3": 3.826, "youngs_modulus_gpa": 78.455, "mean_coordination": 5.047, "mean_bond_length_angstrom": 2.174, "formation_energy_ev_per_atom": -3.257, "static_dielectric_constant": 10.772, "refractive_index": 1.696, "tauc_gap_ev": 5.541, "bulk_modulus_gpa": 69.604, "shear_modulus_gpa": 29.896, "electronic_dielectric_constant": 2.824, "hse06_gap_between_levels_at_gamma_ev": 5.139, "failures": [], "structure_from_the_learned_potential": {"cubic_cell_side_angstrom": 11.318, "positions_angstrom": {"Al": [[6.317, 5.695, 6.558], [10.331, 0.744, 3.7], [7.956, 6.999, 8.58], [10.669, 11.067, 10.382], [9.599, 9.801, 1.924], [7.5, 4.93, 3.587], [10.741, 2.388, 0.858], [1.927, 3.547, 4.084], [2.103, 0.234, 4.138], [2.387, 3.699, 0.663], [3.92, 1.568, 5.831], [4.469, 1.12, 10.946], [2.889, 6.204, 3.711], [2.449, 10.292, 10.294], [6.596, 0.471, 9.041], [1.575, 8.312, 8.131], [3.573, 4.538, 6.623], [9.931, 9.204, 8.165], [5.364, 6.859, 3.813], [7.647, 7.859, 2.184], [9.968, 3.476, 5.019], [7.756, 3.22, 1.332], [9.992, 5.186, 9.898], [3.899, 10.786, 7.894], [8.655, 2.04, 10.115], [2.029, 5.328, 9.352], [6.952, 0.085, 0.609], [3.178, 8.72, 5.724], [7.592, 6.005, 0.151], [8.104, 9.219, 10.866], [8.767, 4.172, 7.849], [0.951, 11.185, 1.543]], "Ba": [[7.078, 1.945, 5.94], [4.665, 2.373, 2.705], [0.38, 1.203, 7.163], [0.275, 5.773, 6.702], [10.59, 5.539, 2.39], [5.265, 4.113, 9.613], [4.066, 9.431, 2.249], [0.594, 7.747, 0.044], [11.202, 8.896, 4.512], [7.035, 9.471, 5.8], [4.78, 7.854, 9.265]], "O": [[6.324, 5.67, 4.748], [4.215, 9.21, 7.044], [9.097, 3.656, 9.543], [9.019, 4.811, 4.431], [4.512, 3.083, 6.422], [5.735, 1.706, 9.919], [9.39, 6.048, 11.249], [3.939, 7.473, 4.718], [0.429, 0.27, 4.663], [0.279, 3.794, 4.519], [2.784, 4.865, 5.008], [3.539, 2.406, 0.281], [9.436, 1.893, 4.627], [7.027, 10.581, 10.313], [2.298, 4.433, 7.834], [11.085, 1.128, 2.058], [1.683, 8.053, 6.403], [8.522, 8.567, 9.193], [6.899, 6.251, 9.759], [2.218, 9.867, 8.613], [9.795, 9.804, 11.27], [5.142, 0.856, 4.815], [9.462, 9.15, 6.513], [10.497, 10.801, 8.7], [6.969, 4.337, 0.259], [7.299, 7.829, 0.411], [6.373, 8.23, 3.366], [9.281, 5.836, 8.308], [7.611, 6.046, 2.216], [4.307, 6.125, 2.663], [5.277, 0.321, 1.021], [0.703, 3.41, 0.439], [7.807, 10.085, 1.373], [2.454, 3.903, 2.464], [2.398, 7.025, 9.0], [7.183, 4.286, 7.189], [0.322, 5.332, 9.568], [2.739, 9.998, 4.605], [7.751, 1.664, 0.384], [9.975, 3.51, 6.794], [3.809, 11.269, 9.803], [1.026, 11.093, 11.04], [2.876, 9.006, 0.022], [9.363, 10.676, 3.446], [10.2, 1.413, 10.728], [5.707, 11.195, 7.702], [2.908, 4.925, 10.798], [7.02, 7.203, 7.12], [7.039, 3.356, 2.947], [4.718, 5.701, 7.24], [2.99, 0.655, 6.981], [9.354, 8.118, 2.453], [11.248, 8.154, 8.654], [2.409, 0.206, 2.397], [0.133, 9.725, 1.959], [2.59, 1.949, 4.612], [8.058, 1.346, 8.633], [9.472, 3.384, 1.462], [1.339, 6.821, 3.307]]}}, "structure_relaxed_by_dft": {"cubic_cell_side_angstrom": 11.292, "positions_angstrom": {"Al": [[6.294, 5.678, 6.537], [10.321, 0.75, 3.687], [7.936, 6.976, 8.556], [10.66, 11.048, 10.363], [9.609, 9.766, 1.899], [7.471, 4.921, 3.585], [10.722, 2.396, 0.863], [1.929, 3.549, 4.067], [2.109, 0.239, 4.152], [2.382, 3.689, 0.653], [3.919, 1.574, 5.839], [4.464, 1.105, 10.913], [2.882, 6.217, 3.698], [2.449, 10.266, 10.271], [6.591, 0.466, 9.015], [1.551, 8.297, 8.111], [3.567, 4.547, 6.593], [9.891, 9.202, 8.138], [5.357, 6.852, 3.784], [7.628, 7.87, 2.167], [9.946, 3.474, 5.003], [7.727, 3.196, 1.345], [9.963, 5.173, 9.876], [3.901, 10.762, 7.885], [8.633, 2.031, 10.107], [2.019, 5.3, 9.317], [6.938, 0.059, 0.624], [3.181, 8.698, 5.727], [7.559, 5.982, 0.159], [8.083, 9.183, 10.837], [8.737, 4.141, 7.835], [0.98, 11.171, 1.548]], "Ba": [[7.079, 1.917, 5.912], [4.643, 2.311, 2.701], [0.403, 1.224, 7.173], [0.249, 5.779, 6.705], [10.549, 5.53, 2.379], [5.244, 4.099, 9.575], [4.066, 9.407, 2.26], [0.645, 7.694, 0.069], [11.162, 8.869, 4.508], [6.96, 9.455, 5.804], [4.751, 7.799, 9.284]], "O": [[6.284, 5.65, 4.729], [4.211, 9.179, 7.058], [9.072, 3.643, 9.533], [8.993, 4.816, 4.43], [4.518, 3.095, 6.403], [5.726, 1.701, 9.892], [9.358, 6.038, 11.225], [3.941, 7.464, 4.713], [0.433, 0.269, 4.663], [0.282, 3.796, 4.504], [2.788, 4.871, 4.977], [3.505, 2.38, 0.253], [9.408, 1.896, 4.597], [7.018, 10.555, 10.289], [2.289, 4.419, 7.795], [11.097, 1.144, 2.063], [1.683, 8.033, 6.386], [8.494, 8.548, 9.166], [6.879, 6.221, 9.731], [2.187, 9.849, 8.597], [9.777, 9.786, 11.245], [5.117, 0.838, 4.808], [9.405, 9.191, 6.488], [10.486, 10.782, 8.682], [6.942, 4.31, 0.267], [7.259, 7.803, 0.396], [6.365, 8.229, 3.363], [9.254, 5.809, 8.286], [7.574, 6.04, 2.214], [4.277, 6.183, 2.613], [5.256, 0.295, 1.014], [0.688, 3.447, 0.44], [7.789, 10.019, 1.377], [2.468, 3.874, 2.447], [2.365, 7.007, 8.983], [7.159, 4.263, 7.161], [0.313, 5.296, 9.515], [2.749, 9.981, 4.617], [7.729, 1.641, 0.401], [9.954, 3.494, 6.779], [3.831, 11.21, 9.772], [1.047, 11.088, 11.023], [2.887, 8.98, 0.026], [9.364, 10.657, 3.403], [10.179, 1.412, 10.725], [5.693, 11.193, 7.668], [2.902, 4.92, 10.767], [7.016, 7.177, 7.089], [7.01, 3.341, 2.96], [4.699, 5.708, 7.233], [2.988, 0.669, 6.99], [9.352, 8.081, 2.417], [11.192, 8.118, 8.599], [2.434, 0.216, 2.412], [0.168, 9.702, 1.946], [2.59, 1.957, 4.621], [8.052, 1.343, 8.615], [9.44, 3.368, 1.477], [1.324, 6.815, 3.283]]}}, "run_times": ["melt and quench on the learned potential PET-MAD-S 1.6 (with VASP's single points, to correct its pressure), 6 runs (100 to 102 atoms): 6,919 to 9,547 s each on 4 vCPUs (AMD EPYC).", "r²SCAN+rVV10 relaxation in VASP, 6 runs (100 to 102 atoms): 376 to 1,545 s each on 16 vCPUs (AMD EPYC, Intel Xeon).", "r²SCAN response to a field in VASP, 4 runs (100 to 102 atoms): 933 to 1,976 s each on 16 vCPUs (AMD EPYC).", "r²SCAN+rVV10 force constants in VASP, 4 runs (100 to 102 atoms): 624 to 834 s each on 16 vCPUs (AMD EPYC).", "r²SCAN+rVV10 elastic constants in VASP, 6 runs (100 to 102 atoms): 773 to 2,609 s each on 16 vCPUs (AMD EPYC, Intel Xeon).", "HSE06 levels in VASP, 4 runs (100 to 102 atoms): 161 to 258 s each on 16 vCPUs (AMD EPYC, Intel Xeon).", "r²SCAN optical spectrum in VASP, 4 runs (100 to 102 atoms): 402 to 875 s each on 16 vCPUs (AMD EPYC, Intel Xeon)."]}